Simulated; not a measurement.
{"formula": "CaMnGe", "space_group": "P4/nmm", "property": "phonon spectrum", "method": {"name": "harmonic phonons by finite displacements in r²SCAN", "program": "The DFT code for the forces and phonopy 4.13 for the interpolation, with our own scripts for the force constants and sums", "known_error": "In our tests of r²SCAN on magnetic insulators, mostly with a U, the highest optical frequency at Γ, without any longitudinal shift, was typically 1% from the measured one and at worst 35% (17 crystals), and the entropy, which lacks the spins' part, up to 22% too low (4)."}, "notes": ["The force constants are from frozen waves at 8 distinct wavevectors, on a superlattice that is at least 11 Å across.", "The sums over the modes are given whether or not the crystal survives to each temperature, and leave out anharmonicity, thermal expansion and the spins' part.", "An instability between the calculated wavevectors could be missed, as could a weak one to a uniform strain.", "The Debye temperature is that of a Debye spectrum with the same mean frequency, and can lie far from the usual one, which rests on the sound waves.", "The dispersion's lines are in the reciprocal axes of the conventional cell, and run from Γ up to the wave that doubles the primitive cell. A point with * is interpolated, which is least sure for the lowest branches, and can make a real mode imaginary. Without the LO–TO splitting, its longitudinal modes may be too low at ζ = 0, and any interpolated point is less sure.", "The remaining notes are on the crystal's structure and ground state.", "r²SCAN can choose the wrong magnetic order, or give one to a crystal that really has none."], "caution": "Some of these results are doubtful; see the notes after them.", "values": {"has_imaginary_modes": false, "highest_frequency_cm-1": 240, "optical_frequencies_at_gamma_cm-1": [113, 113, 157, 157, 161, 164, 164, 170, 181, 193, 202, 202, 215, 215, 234], "frequencies_at_zone_boundary_cm-1": {"Z": [54, 54, 86, 102, 102, 128, 140, 140, 181, 181, 181, 190, 202, 202, 204, 212, 212, 240], "A": [91, 91, 131, 131, 131, 131, 159, 159, 163, 163, 178, 178, 182, 182, 220, 220, 223, 223], "R": [92, 92, 104, 104, 130, 130, 157, 157, 162, 162, 191, 191, 203, 203, 213, 213, 226, 226], "X": [103, 103, 105, 105, 145, 145, 158, 158, 159, 159, 176, 176, 202, 202, 204, 204, 230, 230], "M": [108, 108, 125, 125, 131, 131, 155, 155, 163, 163, 164, 164, 195, 195, 216, 216, 221, 221]}, "dispersion_cm-1": {"(ζ, 0, 0)": {"ζ = 0": [0, 0, 0, 113, 113, 157, 157, 161, 164, 164, 170, 181, 193, 202, 202, 215, 215, 234], "ζ = 1/8*": [31, 32, 51, 114, 120, 149, 149, 156, 164, 169, 179, 182, 195, 202, 205, 214, 214, 232], "ζ = 1/4*": [60, 63, 95, 115, 135, 138, 140, 155, 165, 169, 175, 189, 200, 202, 210, 211, 216, 229], "ζ = 3/8*": [84, 90, 112, 113, 136, 146, 151, 155, 161, 164, 169, 189, 201, 203, 205, 206, 226, 229], "ζ = 1/2": [103, 103, 105, 105, 145, 145, 158, 158, 159, 159, 176, 176, 202, 202, 204, 204, 230, 230]}, "(ζ, ζ, 0)": {"ζ = 0": [0, 0, 0, 113, 113, 157, 157, 161, 164, 164, 170, 181, 193, 202, 202, 215, 215, 234], "ζ = 1/8*": [44, 48, 67, 120, 121, 144, 147, 157, 159, 173, 181, 183, 197, 203, 207, 212, 214, 231], "ζ = 1/4": [80, 87, 105, 124, 134, 146, 147, 148, 163, 169, 175, 179, 202, 205, 208, 214, 217, 223], "ζ = 3/8*": [99, 107, 114, 125, 135, 148, 148, 155, 160, 165, 170, 177, 190, 198, 214, 216, 220, 222], "ζ = 1/2": [108, 108, 125, 125, 131, 131, 155, 155, 163, 163, 164, 164, 195, 195, 216, 216, 221, 221]}, "(0, 0, ζ)": {"ζ = 0": [0, 0, 0, 113, 113, 157, 157, 161, 164, 164, 170, 181, 193, 202, 202, 215, 215, 234], "ζ = 1/8*": [19, 19, 28, 112, 112, 152, 152, 155, 169, 169, 176, 181, 194, 202, 202, 215, 215, 235], "ζ = 1/4*": [36, 36, 54, 109, 109, 145, 146, 146, 175, 175, 181, 184, 198, 202, 202, 214, 214, 237], "ζ = 3/8*": [49, 49, 76, 104, 104, 134, 141, 141, 179, 179, 181, 188, 202, 202, 202, 213, 213, 239], "ζ = 1/2": [54, 54, 86, 102, 102, 128, 140, 140, 181, 181, 181, 190, 202, 202, 204, 212, 212, 240]}}, "density_of_states": {"bin_width_cm-1": 20, "percent_of_modes": [0, 0, 1, 3, 8, 8, 10, 17, 13, 14, 17, 10]}, "mean_frequency_cm-1": 162, "mean_frequency_by_element_cm-1": {"Ca": 168, "Mn": 169, "Ge": 150}, "debye_temperature_of_the_mean_frequency_K": 311, "widest_gap_cm-1": 0, "zero_point_energy_meV_per_atom": 30.2, "vibrational_free_energy_meV_per_atom": {"50 K": 30, "100 K": 27, "200 K": 9, "298 K": -21, "600 K": -153, "1000 K": -388}, "vibrational_entropy_J_per_K_mol_atoms": {"50 K": 2.5, "100 K": 10.2, "200 K": 23.8, "298 K": 33.0, "600 K": 49.9, "1000 K": 62.5}, "isochoric_heat_capacity_J_per_K_mol_atoms": {"50 K": 6.3, "100 K": 16.1, "200 K": 22.1, "298 K": 23.6, "600 K": 24.6, "1000 K": 24.8}, "isochoric_specific_heat_at_298_K_J_per_g_K": 0.423, "mean_on_site_force_constant_N_per_m": {"Ca": 70, "Mn": 100, "Ge": 106}, "rms_displacement_along_one_axis_at_298_K_Å": {"Ca": 0.094, "Mn": 0.087, "Ge": 0.085}, "rms_displacement_along_one_axis_at_0_K_Å": {"Ca": 0.052, "Mn": 0.046, "Ge": 0.042}, "rms_displacement_by_axis_at_298_K_Å": {"Ca": {"c": 0.094, "perpendicular to c": 0.094}, "Mn": {"c": 0.086, "perpendicular to c": 0.088}, "Ge": {"c": 0.091, "perpendicular to c": 0.082}}}, "structure": {"origin_choice": 2, "cell": {"a": 4.24, "c": 7.129}, "sites": [["Ca", "2c", 0.25, 0.25, 0.3333], ["Mn", "2a", 0.75, 0.25, 0], ["Ge", "2c", 0.25, 0.25, 0.782]], "relaxed_in": "r²SCAN", "starting_structure": "a measured one from the Crystallography Open Database"}, "ground_state": {"method": "r²SCAN", "program": "dft", "energy_above_hull_meV_per_atom": 0, "magnetic_order": "antiferromagnetic"}, "notes_on_the_results": {"notes": ["With so small a gap the electrons are smeared by 0.15 eV, as a metal's are, which can put some of them across it.", "The band gap in r²SCAN is too small for Born charges, so the LO–TO splitting is left out near Γ, and the top of each band of modes may be too low. So may the highest frequency, and any gap between the bands may be too wide or not be real.", "The zone's boundary is listed only where a wave doubles the cell. The softest mode there has 48% of its kinetic energy on Ge, 39% on Mn and 13% on Ca, and moves the atoms mostly perpendicular to c.", "The spectrum has no gap wider than 6 cm⁻¹.", "The forces are those of its calculated antiferromagnetic order at 0 K.", "The remaining notes are on the crystal's structure and ground state.", "Calculated moments can open a gap as narrow as this crystal's in one that is really a metal, as r²SCAN's do in TaSe₂, though a real gap may also be wider."]}, "run_times": {"this_property": ["r²SCAN single point, 26 runs (spin-polarised): from 12 s (12 atoms, 432 k-points) to 5.4 min (48 atoms, 108 k-points) on 16 vCPUs, summing to 53 min.", "phonopy, phonon spectrum and thermal properties from given force constants (6 atoms): 2 s on 4 vCPUs (AMD EPYC).", "phonopy, phonon density of states from given force constants (6 atoms): 2 s on 4 vCPUs (AMD EPYC).", "phonopy, phonon dispersion from given force constants (6 atoms): 2 s on 4 vCPUs (AMD EPYC).", "Together these used 14 vCPU-hours."]}}